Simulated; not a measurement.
{"formula": "MoCr3Pd12", "space_group": "P4/mmm", "property": "electric field gradients and quadrupole couplings", "method": {"name": "r²SCAN", "program": "our DFT code", "known_error": "In our tests on 74 crystals, none a known magnet or with a U, 83 quadrupole couplings lay typically 10% from the measured ones, but small ones can be far off, and in four salts with nearly degenerate d orbitals Fe's Mössbauer splittings were mostly 1.6 to 3 times too large."}, "notes": ["The gradients are for atoms at rest. Vzz is the tensor's principal value of largest size. A coupling is the size of eQVzz/h, for the isotope's tabulated quadrupole moment Q (Stone, IAEA, INDC(NDS)-0833, 2021). A site's number counts its element's sites in the structure's order.", "The gradients are those of the magnetic state, whose order, uneven filling of the orbitals or slight distortion can give a site a gradient or an asymmetry that the structure's symmetry forbids. Where it makes a site's atoms differ, the largest is given. An NQR line leaves out the hyperfine field of that order, which would split it.", "The remaining notes are on the crystal's structure and ground state.", "r²SCAN puts the magnetic metals Cr, Fe and Co too low in energy beside many of their compounds, so one that has been made can seem unstable, most of all where that element is among its competing phases.", "r²SCAN can give a metal moments that are too large, or that the real one lacks, and can choose the wrong order."], "caution": "Some of these results are doubtful; see the notes after them.", "structure": {"cell": {"a": 3.895, "c": 15.644}, "sites": [["Mo", "1a", 0, 0, 0], ["Cr", "1b", 0, 0, 0.5], ["Cr", "2g", 0, 0, 0.2534], ["Pd", "1c", 0.5, 0.5, 0], ["Pd", "1d", 0.5, 0.5, 0.5], ["Pd", "2h", 0.5, 0.5, 0.2492], ["Pd", "4i", 0, 0.5, 0.1222], ["Pd", "4i", 0, 0.5, 0.3755]], "relaxed_in": "r²SCAN", "starting_structure": "a calculated one from the Alexandria database"}, "values": {"sites": {"Mo": {"Vzz_1e21_V_per_m2": null}, "Cr1": {"Vzz_1e21_V_per_m2": 0.53, "asymmetry": 0.0, "Vzz_axis": "along c", "isotope": "53Cr", "quadrupole_coupling_size_MHz": 1.91, "highest_NQR_line_MHz": 0.956}, "Cr2": {"Vzz_1e21_V_per_m2": -0.93, "asymmetry": 0.0, "Vzz_axis": "along c", "isotope": "53Cr", "quadrupole_coupling_size_MHz": 3.36, "highest_NQR_line_MHz": 1.68}, "Pd1": {"Vzz_1e21_V_per_m2": -7.11, "asymmetry": 0.0, "isotope": "105Pd", "quadrupole_coupling_size_MHz": 114, "highest_NQR_line_MHz": 34.1}, "Pd2": {"Vzz_1e21_V_per_m2": -5.01, "asymmetry": 0.0, "isotope": "105Pd", "quadrupole_coupling_size_MHz": 79.9, "highest_NQR_line_MHz": 24.0}, "Pd3": {"Vzz_1e21_V_per_m2": -4.11, "asymmetry": 0.0, "isotope": "105Pd", "quadrupole_coupling_size_MHz": 65.6, "highest_NQR_line_MHz": 19.7}, "Pd4": {"Vzz_1e21_V_per_m2": -5.9, "asymmetry": 0.01, "isotope": "105Pd", "quadrupole_coupling_size_MHz": 94.1, "highest_NQR_line_MHz": 28.2}, "Pd5": {"Vzz_1e21_V_per_m2": -4.5, "asymmetry": 0.22, "isotope": "105Pd", "quadrupole_coupling_size_MHz": 71.8, "highest_NQR_line_MHz": 21.3}}}, "ground_state": {"method": "r²SCAN", "program": "our DFT code", "energy_above_hull_meV_per_atom": 15, "magnetic_order": "antiferromagnetic"}, "notes_on_the_results": {"notes": ["In 10²¹ V/m², Vzz comes out as −0.49 (asymmetry 0.00) at Mo. That isn't given as a value, since it changes much with the k-points.", "By Löwdin's projections, Cr1's d orbitals hold 4.83 electrons, and dxy + dx²−y² − (dxz + dyz)/2 − dz² is +0.03, with z along the axis of Vzz; Cr2's d orbitals hold 4.84 electrons, and dxy + dx²−y² − (dxz + dyz)/2 − dz² is −0.06, with z along the axis of Vzz. These counts move charge from anions to cations, so they compare only between sites with like neighbours, and to about 0.03 electron. A positive imbalance makes Vzz more positive, but uneven p orbitals, which aren't counted, often outweigh it.", "The gradient at Pd1, Pd2, Pd3, Pd4 and Pd5 is what is left of large parts that cancel. In our repeats of gradients over 0.3 × 10²¹ V/m² that passed our other checks, our DFT code's and VASP's sizes differed by over a quarter at 3 of 36 sites of Pd and 12 of 55 of Pt.", "At Pd1, Pd2, Pd3, Pd4 and Pd5, a coarser mesh of k-points may change the gradient by up to a quarter, or by 0.04 × 10²¹ V/m² where it is small."]}, "run_times": {"this_property": ["Our DFT code, r²SCAN single point with electric field gradients, 2 runs (32 atoms, spin-polarised): 99 s (128 k-points) and 4.8 min (256 k-points) on 16 vCPUs.", "Our DFT code, r²SCAN single point (32 atoms, 384 k-points, spin-polarised): 5.1 min on 16 vCPUs (Intel Xeon).", "Together these used 3.1 vCPU-hours."]}}